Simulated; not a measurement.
{"formula": "MnB4O7", "space_group": "Cmcm", "property": "quasiparticle band gap", "method": {"name": "G₀W₀ from r²SCAN, without phonons or spin–orbit coupling, but for the values that name the coupling", "program": "VASP 6.6.1", "known_error": "In our tests on 16 magnetic insulators of 3d metals, G₀W₀ from r²SCAN missed the measured gap, mostly an optical one, by 0.35 eV on average and by 1.1 at worst, and was usually too narrow."}, "notes": ["The d orbitals of Mn are filled as in the ground state, but neither r²SCAN nor G₀W₀ has a U.", "Whether the gap is direct is judged in the zone of the magnetic cell, which is twice as large as the crystal's primitive cell and folds its bands.", "Excitations within a partly filled d shell can absorb light far below this gap.", "VASP gives the quasiparticle levels, in the ground state's magnetic order, and our own scripts extrapolate them in k-points and basis and interpolate them between k-points.", "The remaining notes are on the crystal's structure and ground state.", "A real form can lie above another if it is made at high pressure or temperature. DFT can also misrank two forms, as r²SCAN puts rutile above anatase, and hcp Co above bcc.", "r²SCAN+U can choose the wrong magnetic order, or give one to a crystal that really has none."], "caution": "Some of these results are doubtful; see the notes after them.", "values": {"band_gap_eV": 7.93, "gap_type": "indirect, but nearly direct", "least_direct_gap_eV": 7.94, "numerical_error_eV": 0.23, "band_gap_with_spin_orbit_eV": 7.93, "band_gap_in_r²SCAN_eV": 4.12, "quasiparticle_weight_at_valence_top": 0.8, "quasiparticle_weight_at_conduction_bottom": 0.79}, "structure": {"cell": {"a": 10.888, "b": 6.65, "c": 5.191}, "sites": [["Mn", "4c", 0, 0.2223, 0.25], ["B", "8e", 0.293, 0, 0], ["B", "8g", 0.1194, 0.7966, 0.25], ["O", "4c", 0, 0.9015, 0.25], ["O", "8g", 0.2156, 0.9737, 0.25], ["O", "16h", 0.1331, 0.3223, 0.5234]], "relaxed_in": "r²SCAN+U (U = 1.7 eV on Mn)", "starting_structure": "a calculated one from the Materials Project"}, "ground_state": {"method": "r²SCAN+U", "program": "our DFT code", "energy_above_hull_meV_per_atom": 31, "band_gap_eV": 5.37, "magnetic_order": "antiferromagnetic"}, "notes_on_the_results": {"notes": ["Other k-points, in another valley or along a flat band, lie so near an edge in energy that whether the gap is direct is too close to tell.", "By their charge within the atoms' spheres, the states at the top are 69% Mn d and 21% O p, and those at the bottom 79% Mn d. In these runs r²SCAN's own gap is 4.12 eV. The electrons' permittivity ε∞, in the RPA on r²SCAN's orbitals, is 3.0 on the finest mesh. The quasiparticles' weights Z are 0.80 at the top and 0.79 at the bottom.", "Convergence: meshes of 3, 8 and 12 k-points, with the screening and the empty bands cut off at 100 eV, put the two edge states 8.47 eV apart. Extrapolating the mesh changes that by 0.00 eV, and extrapolating the basis by −0.55 eV. These steps are numerical, and only their sum is G₀W₀'s gap. The basis's effect was found on a coarse mesh, in the chemical cell with parallel spins, with cutoffs of up to 320 eV, and carried to these states by a fit on their orbitals. The gap's numerical error is about ±0.23 eV, mostly from the basis.", "With spin–orbit coupling and the spins along c, the gap is 7.93 eV. The shifts are those of like states in self-consistent r²SCAN+U, at the edges' k-points and others near them in energy. That run has a U of 4 eV, starts from the collinear filling of the d orbitals, and tries no other.", "The remaining notes are on the crystal's structure and ground state.", "The crystal lies 31 meV per atom above another structure of this formula, one from the Materials Project in space group Pbca."]}, "run_times": {"this_property": ["Our DFT code, r²SCAN+U single point with band energies (48 atoms, 96 k-points, bands at 3 k-points, spin-polarised): 20 s on 16 vCPUs (AMD EPYC)."]}}